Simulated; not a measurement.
{"formula": "CuCoO3", "space_group": "R-3", "property": "lattice thermal conductivity", "of": {"temperature_K": 300}, "method": {"name": "the phonons' Boltzmann equation with three-phonon, four-phonon and isotope scattering but none by spins, and wave-like tunnelling between branches, on forces from r²SCAN+U", "program": "The DFT code, phono3py 4.13 and FourPhonon 1.3, with our own scripts for the force constants", "known_error": "In our test of r²SCAN near 300 K on 44 crystals that are bonded in three dimensions, it lay typically 13% above single crystals' measured values and 50% above polycrystals', and one in ten was off by a factor of 2. None of those was a metal or a magnet, or held hydrogen."}, "notes": ["The conductivity is a mean over directions, for the perfect lattice as it is at 0 K, whether or not that survives to this temperature.", "The force constants were fitted to the forces in 142 randomly displaced supercells, with Born charges found by perturbation theory with PBEsol+U, on the crystal as relaxed in that, with a U of 3.32 eV on Co and 7 eV on Cu.", "The forces are those of the antiferromagnetic state that was calculated, at 0 K. Heat that the spins carry is left out, and so is their scattering of phonons. That scattering would lower the lattice's part, above all where the spins are disordered. In our test at 300 K, MnF₂, MnO and MnTe, and NiO and Fe₂O₃ with a U, came out at 0.7 to 1.4 times their measured conductivities, but Cr₂O₃ at 3.4 times.", "The strongest bonds set the cubic forces' share, which says little of a loosely held atom.", "The carriers' medians are weighted by the heat that each mode carries, and that of the free path needn't be the product of the other two. These medians follow whichever modes still carry the heat, so more scattering can raise them.", "Branches are counted from the lowest at each wavevector.", "The phonons' mesh has 1,089 wavevectors, and a listed mode's share of the heat is that of all its equivalent wavevectors together. The modes nearest Γ also stand for the longer waves that the mesh misses, so their shares, and those of the lowest frequencies, depend on the mesh.", "The grains' walls are taken to scatter every phonon. The values by axis within one grain include tunnelling.", "The crystal is taken as perfectly ordered, and any mixing of its elements on one kind of site, as in a solid solution, would usually lower the conductivity, and greatly if their masses differ widely.", "The heat capacity and the diffusivity too are the vibrations' alone.", "Wavevectors q are in the reciprocal axes of the conventional cell.", "The remaining notes are on the crystal's structure and ground state.", "r²SCAN binds monovalent Cu in oxides too weakly against divalent Cu and the metal, by about 0.1 eV for each Cu atom in our test against measurement. So it makes Cu₂O unstable against CuO and Cu, though the real one is stable.", "r²SCAN+U can choose the wrong magnetic order, or give one to a crystal that really has none."], "caution": "The crystal's structure or ground state is in some doubt; see the notes after the results.", "structure": {"cell": {"a": 4.849, "c": 13.228}, "sites": [["Cu", "6c", 0, 0, 0.1468], ["Co", "6c", 0, 0, 0.3441], ["O", "18f", 0.0096, 0.3091, 0.253]], "relaxed_in": "r²SCAN+U (U = 2.3 eV on Co)", "starting_structure": "a calculated one from the Open Quantum Materials Database"}, "values": {"conductivity_W_per_m_K": 37, "conductivity_by_axis_W_per_m_K": {"a": 36, "b": 36, "c": 38}, "isotopically_pure_conductivity_W_per_m_K": 37, "conductivity_in_100_nm_grains_W_per_m_K": 17, "conductivity_by_axis_within_one_100_nm_grain_W_per_m_K": {"a": 17, "b": 17, "c": 18}, "frequency_below_which_heat_is_carried_in_100_nm_grains_cm-1": {"50%": 142, "90%": 267}, "percent_of_heat_by_the_lowest_three_branches_in_100_nm_grains": 76, "lattice_thermal_diffusivity_mm2_per_s": 11, "isochoric_heat_capacity_MJ_per_m3_K": 3.29, "heat_carriers": {"median_free_path_nm": 120, "median_speed_km_per_s": 4.1, "median_lifetime_ps": 24, "percent_of_heat_capacity_that_carries_half_the_heat": 1.0}, "frequency_below_which_heat_is_carried_cm-1": {"50%": 101, "90%": 209}, "percent_of_heat_by_frequency_cm-1": {"0 to 50": 15, "50 to 100": 35, "100 to 150": 26, "150 to 200": 14, "200 to 250": 4, "250 to 300": 3, "over 300": 3}, "percent_of_heat_by_branch": {"1": 39, "2": 19, "3": 30, "4": 2, "5": 1, "6": 2, "7 to 30": 7}, "modes_that_carry_the_most_heat": [{"branch": 3, "at": "q = (1/11, 0, 0)", "equivalent_wavevectors": 6, "frequency_cm-1": 57, "speed_km_per_s": 7.8, "lifetime_ps": 110, "percent_of_heat": 7.5}, {"branch": 3, "at": "q = (0, 0, 1/3)", "equivalent_wavevectors": 2, "frequency_cm-1": 61, "speed_km_per_s": 7.2, "lifetime_ps": 160, "percent_of_heat": 4.3}, {"branch": 1, "at": "q = (1/11, 0, 0)", "equivalent_wavevectors": 6, "frequency_cm-1": 32, "speed_km_per_s": 4.4, "lifetime_ps": 180, "percent_of_heat": 4.0}, {"branch": 1, "at": "q = (1/11, 0, 1/3)", "equivalent_wavevectors": 6, "frequency_cm-1": 45, "speed_km_per_s": 4.1, "lifetime_ps": 200, "percent_of_heat": 3.8}, {"branch": 1, "at": "q = (0, 1/11, 1/3)", "equivalent_wavevectors": 6, "frequency_cm-1": 45, "speed_km_per_s": 4.1, "lifetime_ps": 160, "percent_of_heat": 3.1}, {"branch": 3, "at": "q = (1/11, 1/11, 0)", "equivalent_wavevectors": 6, "frequency_cm-1": 98, "speed_km_per_s": 7.6, "lifetime_ps": 38, "percent_of_heat": 2.0}, {"branch": 3, "at": "q = (1/11, 0, 1/3)", "equivalent_wavevectors": 6, "frequency_cm-1": 86, "speed_km_per_s": 7.5, "lifetime_ps": 29, "percent_of_heat": 1.9}, {"branch": 2, "at": "q = (1/11, 0, 0)", "equivalent_wavevectors": 6, "frequency_cm-1": 34, "speed_km_per_s": 4.6, "lifetime_ps": 68, "percent_of_heat": 1.7}], "heat_capacity_weighted_anharmonic_linewidth_percent_of_frequency": 0.57, "cubic_forces_at_classical_thermal_displacements_percent_of_harmonic": 13, "four_phonon_percent_of_heat_carrying_phonons_scattering": 2, "tunnelling_percent_of_conductivity": 0}, "ground_state": {"method": "r²SCAN+U", "program": "dft", "energy_above_hull_meV_per_atom": 40, "magnetic_order": "antiferromagnetic"}, "notes_on_the_results": {"notes": ["The conductivity would be 2% higher without four-phonon scattering, and 1% lower in the relaxation-time approximation.", "Our own correction for the longest sound waves, which phono3py's mesh samples poorly, gives 13% of the conductivity.", "By the fitted force constants, the lowest optical mode at Γ is 204 cm⁻¹, moving the atoms mostly along c, with 87% of its kinetic energy on Cu and 10% on Co; and the lowest mode of the waves that double the cell, at q = (0, 1/2, 1), is 149 cm⁻¹, with 47% of its kinetic energy on Cu, 29% on Co and 24% on O. A mode can be low because its atoms are heavy, so these shares needn't show which atom is held most loosely.", "A separate calculation of its harmonic spectrum, by frozen waves, found no imaginary mode at its own wavevectors.", "The remaining notes are on the crystal's structure and ground state.", "One compound that might be among its lowest competing phases, Cu₅Co₁₉O₃₂ (structure by analogy, space group R3m, with 56 atoms in its primitive cell), went uncalculated, so the energy above the hull may be too low.", "The crystal has moments on Cu, which has no U, and in our tests on such compounds the gap in r²SCAN+U was typically a third of HSE06's."]}, "run_times": {"this_property": ["Drawing of randomly displaced supercells: 2 s on 4 vCPUs (Intel Xeon).", "r²SCAN+U single point, 146 runs (spin-polarised): from 19 s (40 atoms, 16 k-points) to 1.9 min (50 atoms, 24 k-points) on 16 vCPUs, summing to 1.7 h.", "PBEsol+U single point, 9 runs (10 atoms, spin-polarised): from 11 s (100 k-points) to 46 s (8×8×8 k-mesh) on 4 vCPUs, summing to 3.4 min.", "PBEsol+U relaxation (10 atoms, 6×6×6 k-mesh, spin-polarised, 7 steps): 29 s on 16 vCPUs (Intel Xeon).", "PBEsol+U search for the lowest filling of the orbitals (10 atoms, 3×3×3 k-mesh, spin-polarised, light settings): 97 s on 4 vCPUs (Intel Xeon).", "PBEsol+U single point with band energies (10 atoms, 432 k-points, bands at 247 k-points, spin-polarised): 23 s on 16 vCPUs (Intel Xeon).", "PBEsol+U single point with band energies, 2 runs (10 atoms, 432 k-points, spin-polarised): 47 s (bands at 30 k-points) and 57 s (bands at 67 k-points) on 4 vCPUs (Intel Xeon).", "PBEsol+U DFPT permittivity and Born charges with their ground state (10 atoms, 432 k-points, further k-points of its own for the field's response, spin-polarised): 2.9 min on 16 vCPUs (Intel Xeon).", "phono3py and FourPhonon, phonon Boltzmann transport with three-phonon scattering and randomly sampled four-phonon processes, after a fit of force constants to given forces (10 atoms, 1,089 three-phonon q-points): 3.5 min on 16 vCPUs (AMD EPYC).", "Together these used 30 vCPU-hours."]}}